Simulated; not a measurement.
{"formula": "Cu3PSe4", "space_group": "Pmn2_1", "property": "point defect", "of": {"defect": "Se vacancy", "site": ["Se", "4b", 0.2427, 0.6639, 0.6168]}, "method": {"name": "HSE06 supercell at one k-point, with the atoms held where r²SCAN left them after a search in PBEsol, and corrected for its size", "program": "VASP 6.6.1, with our DFT code for the band gap and the permittivities, and pydefect 0.10.1 for the correction", "known_error": "Seven anion vacancies' levels were 0.5 eV from measured ones on average."}, "notes": ["VASP then ran HSE06 on one of the defect's structures and on the perfect cell, with the atoms held. Those are the states that were stable in r²SCAN or might become so, and the hybrid hasn't tested any other charge. The valence-band top is the perfect cell's highest level, moved by r²SCAN's step from its k-point to the true top, and the gap of 1.1 eV is HSE06's by our DFT code.", "The remaining notes are on the crystal's structure and ground state.", "r²SCAN puts Cu's and Ag's filled d levels too high, so such a compound's gap is typically 0.6 to 1.1 eV too narrow, and can close."], "caution": "Some of these results are doubtful; see the notes after them.", "values": {"host_band_gap_eV": 1.06, "stable_charges": [0], "further_charges_may_be_stable": true, "transition_levels": []}, "structure": {"cell": {"a": 7.675, "b": 6.668, "c": 6.377}, "sites": [["Cu", "2a", 0, 0.1539, 0], ["Cu", "4b", 0.2465, 0.3242, 0.4897], ["P", "2a", 0, 0.8275, 0.4989], ["Se", "2a", 0, 0.1453, 0.623], ["Se", "2a", 0, 0.8214, 0.1423], ["Se", "4b", 0.2427, 0.6639, 0.6168]], "relaxed_in": "r²SCAN", "starting_structure": "a measured one from the Crystallography Open Database"}, "ground_state": {"method": "r²SCAN", "program": "our DFT code", "energy_above_hull_meV_per_atom": 0, "magnetic_order": "none"}, "notes_on_the_results": {"notes": ["Charges from +2 to 0 were calculated, in a supercell of 64 atoms whose images lie 12.0 Å apart. There, at one mean-value k-point, away from Γ, VASP relaxed eight defect structures with PBEsol, and then, with r²SCAN, the best at each charge that the defect held. A relaxation stops, often at its first step in the second functional, once it is predicted to gain under 4 meV more in the first or 8 meV in the second, and that gain is counted. One that runs out of steps may have up to 50 meV left. The size correction (after Kumagai and Oba) uses a static permittivity of 12.3 to 13.1 by axis, from our DFT code's perturbation theory with r²SCAN. That functional gives this crystal a direct gap of only 0.34 eV, so the permittivity is a rough one, from a coarse k-mesh that avoids the points of high symmetry. Of three sites it is on the one that is lowest at a charge of +2, by 0.07 and 0.31 eV in PBEsol. Its other charges were started only there, and on another site its levels may differ.", "The defect is neutral at every Fermi level, with no level found in the gap. No positive state was found to be stable in the gap. No negative state was found to be stable in the gap.", "Counting from the valence-band top, the study from r²SCAN's energies, in the same gap, has no level in the gap.", "At a charge of 0, its nearest P (at first 2.29 Å away) moves about 0.3 Å inwards, and its 3 nearest Cu (at first 2.38 to 2.44 Å away) move about 0.7 Å outwards.", "No run was made at a negative charge, since the search stops where PBEsol shows no level of the defect's own for more electrons, so such a state isn't ruled out."]}, "run_times": {"this_property": ["Our DFT code, r²SCAN single point (16 atoms, 36 k-points): 10 s on 4 vCPUs (AMD EPYC).", "Our DFT code, HSE06 single point with band energies (16 atoms, 54 k-points, bands at 3 k-points): 4.8 min on 16 vCPUs (AMD EPYC).", "Our DFT code, r²SCAN single point with band energies (16 atoms, 64 k-points, bands at 4 k-points): 28 s on 4 vCPUs (AMD EPYC).", "Our DFT code, r²SCAN DFPT permittivity and Born charges with their ground state (16 atoms, 36 k-points): 5.7 min on 16 vCPUs (AMD EPYC).", "Our DFT code, r²SCAN DFPT Γ-point phonons with their ground state (16 atoms, 36 k-points): 51 min on 16 vCPUs (AMD EPYC).", "pydefect, finite-size charge corrections, 5 runs: 2 s each on 4 vCPUs (Intel Xeon), summing to 10 s.", "Its runs, timed or not, include those on the perfect crystal, and the semilocal search for the defect's structures."]}}